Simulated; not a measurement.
{"formula": "V4Cr3Ru2", "space_group": "P-3m1", "property": "electric field gradients and quadrupole couplings", "method": {"name": "r²SCAN", "program": "dft", "known_error": "In our tests on 74 crystals, none a known magnet or with a U, 83 quadrupole couplings lay typically 10% from the measured ones, but small ones can be far off, and in four salts with nearly degenerate d orbitals Fe's Mössbauer splittings were mostly 1.6 to 3 times too large."}, "notes": ["The gradients are for atoms at rest. Vzz is the tensor's principal value of largest size. A coupling is the size of eQVzz/h, for the isotope's tabulated quadrupole moment Q (Stone, IAEA, INDC(NDS)-0833, 2021). A site's number counts its element's sites in the structure's order.", "The gradients are those of the magnetic state, whose order, uneven filling of the orbitals or slight distortion can give a site a gradient or an asymmetry that the structure's symmetry forbids. Where it makes a site's atoms differ, the largest is given. An NQR line leaves out the hyperfine field of that order, which would split it.", "The remaining notes are on the crystal's structure and ground state.", "r²SCAN puts the magnetic metals Cr, Fe and Co too low in energy beside many of their compounds, so one that has been made can seem unstable, most of all where that element is among its competing phases.", "r²SCAN can give a metal moments that are too large, or that the real one lacks, and can choose the wrong order."], "caution": "Some of these results are doubtful; see the notes after them.", "values": {"sites": {"V1": {"Vzz_1e21_V_per_m2": -0.02}, "V2": {"Vzz_1e21_V_per_m2": -0.48, "asymmetry": 0.0, "Vzz_axis": "along c (along its bonds to Cr and Ru)", "isotope": "51V", "quadrupole_coupling_size_MHz": 0.609, "highest_NQR_line_MHz": 0.13}, "Cr1": {"Vzz_1e21_V_per_m2": -0.21, "asymmetry": 0.0, "isotope": "53Cr", "quadrupole_coupling_size_MHz": 0.758, "highest_NQR_line_MHz": 0.379}, "Cr2": {"Vzz_1e21_V_per_m2": -0.45, "asymmetry": 0.0, "isotope": "53Cr", "quadrupole_coupling_size_MHz": 1.61, "highest_NQR_line_MHz": 0.807}, "Ru": {"Vzz_1e21_V_per_m2": -0.03}}}, "structure": {"cell": {"a": 4.197, "c": 7.783}, "sites": [["V", "2c", 0, 0, 0.3343], ["V", "2d", "1/3", "2/3", 0.1098], ["Cr", "1a", 0, 0, 0], ["Cr", "2d", "1/3", "2/3", 0.4432], ["Ru", "2d", "1/3", "2/3", 0.7811]], "relaxed_in": "r²SCAN", "starting_structure": "a calculated one from the Alexandria database"}, "ground_state": {"method": "r²SCAN", "program": "dft", "energy_above_hull_meV_per_atom": 49, "magnetic_order": "antiferromagnetic"}, "notes_on_the_results": {"notes": ["By Löwdin's projections, V1's d orbitals hold 3.90 electrons, and dxy + dx²−y² − (dxz + dyz)/2 − dz² is −0.09, with z along the axis of Vzz; V2's d orbitals hold 3.87 electrons, and dxy + dx²−y² − (dxz + dyz)/2 − dz² is −0.01, with z along the axis of Vzz. These counts move charge from anions to cations, so they compare only between sites with like neighbours, and to about 0.03 electron. A positive imbalance makes Vzz more positive, but uneven p orbitals, which aren't counted, often outweigh it.", "At Cr1, Cr2 and Ru, a coarser mesh of k-points may change the gradient by up to a quarter, or by 0.04 × 10²¹ V/m² where it is small.", "At V1 the asymmetry comes out as 0.00, with Vzz along c (along its bonds to Cr and V), and 51V's coupling and highest NQR line as 0.02 and 0.004 MHz. Only Vzz is given as a value, and it shows only that the gradient is near zero, since in a metal so small a one may be mostly the k-mesh's noise.", "At Ru the asymmetry comes out as 0.00, and 101Ru's coupling and highest NQR line as 0.317 and 0.095 MHz. Only Vzz is given as a value, and it shows only that the gradient is near zero, since in a metal so small a one may be mostly the k-mesh's noise."]}, "run_times": {"this_property": ["r²SCAN single point with electric field gradients, 2 runs (18 atoms, spin-polarised): 34 s (576 k-points) and 42 s (900 k-points) on 16 vCPUs (AMD EPYC).", "r²SCAN single point (18 atoms, 576 k-points, spin-polarised): 60 s on 16 vCPUs (Intel Xeon).", "Together these used 36 vCPU-minutes."]}}